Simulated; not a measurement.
{"formula": "HfNb3Zn8", "space_group": "P3m1", "property": "altermagnetism and spin splitting", "method": {"name": "r²SCAN", "program": "dft", "known_error": "Its classing of a given order agreed with a second analysis for all 137 antiferromagnets in our tests, so it is as sure as the calculated order and structure."}, "notes": ["The values leave out spin–orbit coupling.", "The remaining notes are on the crystal's structure and ground state.", "r²SCAN can give a metal moments that are too large, or that the real one lacks, and can choose the wrong order."], "structure": {"cell": {"a": 5.069, "c": 8.142}, "sites": [["Hf", "1a", 0, 0, 0], ["Nb", "1a", 0, 0, 0.3664], ["Nb", "1b", "1/3", "2/3", 0.5007], ["Nb", "1b", "1/3", "2/3", 0.859], ["Zn", "1c", "2/3", "1/3", 0.4313], ["Zn", "1c", "2/3", "1/3", 0.9304], ["Zn", "3d", 0.4941, 0.5059, 0.1853], ["Zn", "3d", 0.8386, 0.1614, 0.6784]], "relaxed_in": "r²SCAN", "starting_structure": "a calculated one from the Alexandria database"}, "values": {"is_altermagnet": false, "largest_spin_moment_within_a_sphere_μB": 0.66}, "ground_state": {"method": "r²SCAN", "program": "dft", "energy_above_hull_meV_per_atom": 15, "magnetic_order": "antiferromagnetic"}, "notes_on_the_results": {"notes": ["In the calculated order, spins are parallel out to 5.96 Å, and opposed in all of the Hf–Nb3 pairs at 7.58 Å and in none at 7.83 Å. That leaves out the Nb atoms with smaller moments. An element's sites are numbered as they come in the structure. The real crystal's pattern can be another.", "It isn't an altermagnet, since a translation takes one spin's atoms to the other's, which makes the two spins' bands the same at every k-point. None of the orders that were searched is one."]}}